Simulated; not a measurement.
{"step": "Mo(N(CH3)2)2* → Mo(CH3NCH2)(N(CH3)2)* + H*", "face": "Mo₅Si₃(110)", "about": "Part of a network of reactions for the thermal atomic layer deposition of Mo5Si3 on itself. The slab was cut from the crystal at rev-vdW-DF2's lattice (a = 9.661, c = 4.905 Å), and is 6.8 Å thick, with its lowest 39% of atoms held and Si outermost. In rev-vdW-DF2 it had the lowest surface energy of 18 endings of 3 low-index faces that aren't polar, each in its smallest cell, at chemical potentials midway between those of the film's equilibria with its two neighbouring solids. In rev-vdW-DF2's tests of this slab with Cl, CO and an adatom, a finer k-mesh than the energies' moved an energy of adsorption by up to 0.01 eV (0.7%), a wider cell (where the site was the same) by 0.010 eV (0.5%), and more held layers by 0.11 eV (5.8%), where the percentages are of those energies' mean size.", "method": "Plane-wave PAW DFT in our DFT code. rev-vdW-DF2 made the structures and vibrations, from starts that learned potentials proposed, and r²SCAN+rVV10, optB88-vdW and RPBE are single points on those structures. optB88-vdW is close kin to rev-vdW-DF2, so their agreement shows little, and RPBE has no dispersion, so it binds large fragments too weakly. A star marks what is adsorbed. Each fragment is alone in its cell on a clean face, where a film that grows is crowded and rough. Energies are electronic, with no zero-point energy unless they say so. The slab is Mo30Si24, with its lowest 21 atoms held, in a cell of 1.01 nm² by 25 Å, with a dipole correction. Its k-mesh is 2×2 shifted for structures and 3×3 for energies, which are extrapolated from a Gaussian smearing of 0.2 eV. Each energy had a search for lower electronic states. rev-vdW-DF2's also tested for a magnet, and the other methods have spin only where it found one. Wavenumbers are with the slab held still, so by the reduced mass the stretch of a bond to one of its atoms is too low, by up to about half where that atom is much the lighter. Reactants and products are each at their lowest found, and apart, from runs that aren't among those timed here. Atoms count as bonded within 1.22 times the sum of their covalent radii plus 0.1 Å, and hollows of different stacking aren't told apart.", "search": "The learned potential PET-MAD began 18 scans and 40 guesses with the bonds half made, and refined the lowest, which it also tried at 24 other places. Another learned potential climbed from 32 copies of the lowest tops. DFT tried 4 of the lowest paths, and a lower one may exist. Moves between sites and conformers are taken to be faster than the step. One calculator jumped between all these structures, which is the likely cause of any warning on its trajectory's energy.", "known_errors": ["Against 15 barriers of small molecules on Ru, Rh, Ir and NiAl, derived from measurements (three are those of functionals that match molecular beams, one of them RPBE), the mean absolute error was 0.41 eV (46% of the mean size) in rev-vdW-DF2, 0.50 (55%) in r²SCAN+rVV10, 0.35 (39%) in optB88-vdW and 0.16 (18%) in RPBE. On average rev-vdW-DF2 put the 7 from the gas 0.56 eV (77%) too low, the 5 splittings on the surface 0.29 eV (31%) too low and the 3 recombinations 0.28 eV (22%) too high. In rev-vdW-DF2, 29 differences between them of over 0.2 eV (0.87 on average) were 58% off, and 86% had the right sign. So rev-vdW-DF2 missed our pass mark (0.2 eV and 25%, with differences under 50% off and 85% right in sign). RPBE met it. Trends between faces are barely tested. No measured case had a halogen, a precursor or a large ligand, or was on Mo or a silicide.", "In all 26 whole reactions that were checked against tabulated enthalpies (of metal halides, carbonyls and RuO₄), all four methods put the way from the gaseous precursor to the film too far uphill, by a mean 1.6 to 1.9 eV a molecule (47% to 57% of the mean size). Their spread doesn't show this error, and how it's shared among the steps is unknown.", "A random 162 steps were searched again on PET-MAD alone, about three times as hard and from another seed. In rev-vdW-DF2 its top was over 0.1 eV lower (about 14% of a typical barrier) in 24, and that much higher in 11. Only 10 of the lower ones were converged saddles that lead to the products, and those were at most 0.5 eV lower.", "As a test of the program alone, VASP made r²SCAN+rVV10 single points on the same structures for 1099 steps of smaller fragments without spin. Its barriers differed from our DFT code's by a mean 0.004 eV (0.6% of their mean size), and by at most 0.03."], "outcome": "The top is a saddle that was converged on DFT's forces, with a negative curvature along its mode. DFT relaxations from its two sides gave the structures before and after it. Those could stop at 0.05 eV/Å, so either may be a shelf and no true minimum.", "top_above_the_reactants_eV": {"rev-vdW-DF2": 0.58, "r²SCAN+rVV10": 0.65, "optB88-vdW": 0.64, "RPBE": 0.64, "range": "0.07 eV, 11% of their mean size (0.07 eV without RPBE)"}, "reaction_energy_eV": {"rev-vdW-DF2": -0.5, "r²SCAN+rVV10": -0.48, "optB88-vdW": -0.49, "RPBE": -0.46, "range": "0.04 eV, 8% of their mean size (0.02 eV without RPBE)", "signs": "agree"}, "rates": {"about": "By transition-state theory, at kT/h over the highest in free energy of the top and the two sides, with no tunnelling, diffusion or count of equivalent paths. Where two fragments meet, a constant is per site, and is to be multiplied by both coverages. The adsorbate's atoms vibrate harmonically on a rigid slab, with imaginary modes and those under 50 cm⁻¹ raised to that, which understates the entropy of what is loosely bound.", "°C": [200, 300, 400], "forward": {"rev-vdW-DF2_zero_point_change_to_the_top_eV": -0.14, "rev-vdW-DF2_prefactor_over_the_top_at_300_°C_per_s": "4.2e+12", "log10_rate_constant_per_s": {"rev-vdW-DF2": [7.9, 8.8, 9.4], "r²SCAN+rVV10": [7.2, 8.2, 8.9], "optB88-vdW": [7.3, 8.3, 9.0], "RPBE": [7.3, 8.3, 9.0], "range": [0.7, 0.6, 0.5], "range_without_RPBE": [0.7, 0.6, 0.5]}}, "backward": {"rev-vdW-DF2_zero_point_change_to_the_top_eV": -0.02, "rev-vdW-DF2_prefactor_over_the_top_at_300_°C_per_s": "6.8e+12", "log10_rate_constant_per_s": {"rev-vdW-DF2": [1.5, 3.5, 4.9], "r²SCAN+rVV10": [1.0, 3.1, 4.6], "optB88-vdW": [1.0, 3.1, 4.6], "RPBE": [1.4, 3.4, 4.9], "range": [0.5, 0.4, 0.3], "range_without_RPBE": [0.5, 0.4, 0.3]}}}, "in_rev-vdW-DF2": {"apart": {"Mo(N(CH3)2)2*": "Mo to 3 Mo and 3 Si; H to 1 Mo; N to 1 Mo", "Mo(CH3NCH2)(N(CH3)2)*": "Mo to 3 Mo and 3 Si; C to 1 Mo; N to 1 Mo", "H*": "H to 2 Mo"}, "along_the_path": {"before": {"eV_against_the_top_on_the_structures_mesh": -0.56, "parting_C11–H12_Å": 1.12, "bonded": "Mo to 3 Mo and 3 Si; H to 1 Mo; N to 1 Mo"}, "top": {"eV_against_the_top_on_the_structures_mesh": 0.0, "parting_C11–H12_Å": 1.59, "bonded": "Mo to 3 Mo and 3 Si; C to 1 Mo; H to 1 Mo and 1 Si; N to 1 Mo"}, "after": {"eV_against_the_top_on_the_structures_mesh": -0.19, "parting_C11–H12_Å": 2.42, "bonded": "Mo to 3 Mo and 3 Si; C to 1 Mo; H to 2 Mo and 1 Si; N to 1 Mo"}}, "at_the_top": {"bonds_to_the_slab_Å": {"Mo1–Si(s)": [2.43, 2.5, 2.52], "Mo1–Mo(s)": [3.04, 3.12, 3.14], "C11–Mo(s)": [2.34], "H12–Mo(s)": [1.79], "H12–Si(s)": [1.84], "N15–Mo(s)": [2.18]}, "own_bonds_Å": {"Mo1–N6": 1.95, "C2–N6": 1.46, "N6–C7": 1.46, "Mo1–N15": 2.17, "C11–N15": 1.46, "N15–C16": 1.48}, "bader_charge_e": -0.34, "bader_charges_e": {"Mo1": 0.85, "C2": 0.33, "N6": -1.05, "C7": 0.33, "C11": 0.07, "N15": -1.07, "C16": 0.29}, "work_function_eV": {"clean": 4.92, "with_it": 3.73}, "d_band_centre_of_the_bonded_atoms_when_clean_eV": -0.34, "largest_move_of_a_slab_atom_Å": 0.16, "wavenumbers_cm-1": "812i 45 58 70 109 145 158 171 193 211 216 223 251 291 303 316 342 386 439 547 549 683 739 924 930 1017 1022 1043 1075 1096 1107 1135 1160 1198 1224 1373 1378 1394 1401 1411 1421 1423 1426 1429 1443 1651 2827 2874 2878 2886 2908 2922 2926 2940 2996 3001 3010", "structure_Å": "Mo1 0.00 0.00 0.93; C2 1.31 -0.39 3.56; H3 1.59 0.64 3.29; H4 2.24 -1.00 3.61; H5 0.85 -0.39 4.56; N6 0.40 -0.96 2.57; C7 -0.04 -2.30 2.92; H8 0.81 -3.00 2.95; H9 -0.53 -2.30 3.91; H10 -0.76 -2.67 2.17; C11 -3.08 -0.01 1.33; H12 -3.34 -1.40 0.60; H13 -2.90 -0.75 2.14; H14 -4.00 0.54 1.61; N15 -1.95 0.91 1.22; C16 -1.98 1.79 2.41; H17 -1.98 1.17 3.32; H18 -1.11 2.46 2.43; H19 -2.90 2.41 2.40; Mo(s) 0.64 0.71 -2.04; Si(s) -0.99 -1.14 -0.98; Mo(s) 1.68 -1.80 -1.03; Mo(s) -1.91 1.55 -0.86; Si(s) 2.26 0.64 0.05; Si(s) 0.52 2.32 0.07; Mo(s) -3.76 -0.47 -0.87; Si(s) -4.31 -2.85 0.03"}}, "run_times": ["a search for a fragment's poses with the learned potential PET-MAD (73 atoms): 565 s on 16 vCPUs (Intel Xeon).", "a search for a step's saddles with the learned potential PET-MAD (73 atoms): 768 s on 16 vCPUs (AMD EPYC).", "rev-vdW-DF2 search for a saddle and its ends in our DFT code, with the learned potential PET-MAD choosing the steps, 2 runs (73 atoms): 638 to 644 s each on 16 vCPUs (AMD EPYC, Intel Xeon).", "rev-vdW-DF2 relaxation of a slab in our DFT code (54 atoms): 20 s on 16 vCPUs (AMD EPYC).", "rev-vdW-DF2 single point on a slab in our DFT code, with a search for lower electronic states, 3 runs (54 to 73 atoms): 17 to 201 s each on 16 vCPUs (AMD EPYC, Intel Xeon).", "r²SCAN+rVV10 single point on a slab in our DFT code, with a search for lower electronic states, 2 runs (54 to 73 atoms): 51 to 297 s each on 16 vCPUs (AMD EPYC, Intel Xeon).", "optB88-vdW single point on a slab in our DFT code, with a search for lower electronic states, 2 runs (54 to 73 atoms): 41 to 140 s each on 16 vCPUs (Intel Xeon).", "RPBE single point on a slab in our DFT code, with a search for lower electronic states, 2 runs (54 to 73 atoms): 31 to 41 s each on 16 vCPUs (AMD EPYC, Intel Xeon).", "searches for saddles and their ends with a learned potential, and not DFT (73 atoms): 21 s on one shared H100.", "rev-vdW-DF2 force constants of an adsorbate by finite differences in our DFT code, 4 runs (73 atoms): 430 to 1,108 s each on 16 vCPUs (Intel Xeon)."]}